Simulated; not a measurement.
{"formula": "Ru2ZrIn", "space_group": "Fm-3m", "property": "orbital make-up of the electronic states", "method": {"name": "r²SCAN, with Löwdin's projections of the states", "program": "our DFT code", "known_error": "In our tests on 61 crystals, our DFT code and VASP agreed within 0.05 eV on a centre and 1 point on a share nine times in ten, but another choice of orbitals often changes a share by 10 to 60% of itself, and typically moves a centre by 0.1 eV, or by 0.3 for an early metal's d and 0.7 for a metal's p."}, "notes": ["Our DFT code projects the states on free atoms' orbitals, made orthogonal by Löwdin's method, and our own script averages over energy, so counts and shares are approximate.", "A shell's centre is the mean energy of the middle 80% of its filled states, over all its element's atoms, and its marks are the means around their 10% and 90% points. Its count includes its share of the bonds, so a formally empty shell has one too.", "Energies are from the Fermi level, and states are counted down to −12 eV, or −17 for Zr 4d, In 5s and In 5p. A shell may have gaps between its marks, so its centre is a mean and needn't be a level. Weight in a distant band can pull a mark far out, and the centre too.", "Densities of states are of both spins, and are converged to about 5%, except beside narrow peaks and in dips. Those at the Fermi level are averaged over about 0.1 eV, so beside a steep edge they take in its tail.", "The rest of the states lies in shells that aren't named, such as most elements' outer s, or in no orbital, as between the atoms. Most metals' empty p shells aren't projected on, so their neighbours' counts and shares take in part of that weight.", "These states are calculated without spin–orbit coupling, which would split In 5p."], "structure": {"cell": {"a": 6.45}, "sites": [["Ru", "8c", 0.25, 0.25, 0.25], ["Zr", "4a", 0, 0, 0], ["In", "4b", 0.5, 0.5, 0.5]], "relaxed_in": "r²SCAN", "starting_structure": "a calculated one from the Alexandria database"}, "values": {"filled_shells": {"Ru 4d": {"electrons_per_atom": 7.4, "centre_eV": -1.69, "lower_mark_eV": -3.4, "upper_mark_eV": -0.4}, "Zr 4d": {"electrons_per_atom": 2.9, "centre_eV": -2.2, "lower_mark_eV": -4.7, "upper_mark_eV": -0.6}, "In 5s": {"electrons_per_atom": 1.1, "centre_eV": -6.16, "lower_mark_eV": -7.3, "upper_mark_eV": -1.6}, "In 5p": {"electrons_per_atom": 2.1, "centre_eV": -2.87, "lower_mark_eV": -4.4, "upper_mark_eV": -0.7}}, "states_at_the_fermi_level_per_eV_per_atom": 0.98, "mean_states_per_eV_per_atom_in_ranges_from_the_fermi_level": {"−1.5 to 0 eV": 1.49, "−0.3 to 0 eV": 1.48, "0 to 0.3 eV": 0.59, "0 to 1.5 eV": 0.22}, "shares_at_the_fermi_level_percent": {"Ru 4d": 65, "Zr 4d": 13, "In 5p": 12, "In 5s": 4, "the rest": 6}, "states_at_the_fermi_level_per_eV_per_atom_of_its_element": {"Ru 4d": 1.27, "Zr 4d": 0.5, "In 5s": 0.16, "In 5p": 0.46}}, "ground_state": {"method": "r²SCAN", "program": "our DFT code", "energy_above_hull_meV_per_atom": 24, "magnetic_order": "none"}, "notes_on_the_results": {"notes": ["Within 1.5 eV of the Fermi level the density of states, per eV and atom and averaged over about 0.1 eV, is highest (2.32) at −0.85 eV. It stays above half of that from −1.48 to −0.63 eV. Within 1.5 eV of the Fermi level it is lowest (0.032) at +1.05 eV."]}, "run_times": {"this_property": ["Our DFT code, r²SCAN single point with density of states (4 atoms, 10×10×10 k-mesh, 18×18×18 k-mesh for the density of states): 12 s on 4 vCPUs (AMD EPYC)."]}}